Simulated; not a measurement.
{"formula": "MgMnP", "space_group": "P4/nmm", "property": "altermagnetism and spin splitting", "method": {"name": "r²SCAN", "program": "dft", "known_error": "Its classing of a given order agreed with a second analysis for all 137 antiferromagnets in our tests, so it is as sure as the calculated order and structure."}, "notes": ["In the calculated order, spins are opposed in half of the Mn–Mn pairs at 2.71 Å and in half at 3.84 Å. The real crystal's pattern can be another.", "The remaining notes are on the crystal's structure and ground state.", "A non-collinear magnetic order, of which none was calculated, may be lower.", "r²SCAN can give a metal moments that are too large, or that the real one lacks, and can choose the wrong order.", "r²SCAN's large moments on Mn made several metals' volumes over 5% too large in our tests."], "caution": "The crystal's structure or ground state is in some doubt; see the notes after the results.", "values": {"is_altermagnet": false, "largest_spin_moment_within_a_sphere_μB": 3.15}, "structure": {"origin_choice": 2, "cell": {"a": 3.839, "c": 6.283}, "sites": [["Mg", "2c", 0.25, 0.25, 0.3401], ["Mn", "2a", 0.75, 0.25, 0], ["P", "2c", 0.25, 0.25, 0.754]], "relaxed_in": "r²SCAN", "starting_structure": "a calculated one from the Alexandria database"}, "ground_state": {"method": "r²SCAN", "program": "dft", "energy_above_hull_meV_per_atom": 67, "magnetic_order": "antiferromagnetic"}, "notes_on_the_results": {"notes": ["It isn't an altermagnet, since a translation takes one spin's atoms to the other's, which makes the two spins' bands the same at every k-point. None of the orders that were searched is one.", "The remaining notes are on the crystal's structure and ground state.", "In its magnetic order, a distortion strains the crystal by up to 1.8% and shifts atoms by up to 0.05 Å, which is averaged out in the structure that is given."]}}